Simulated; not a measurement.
{"formula": "BaS3", "space_group": "P-42_1m", "property": "Seebeck coefficient against doping and temperature", "of": {"carriers": "holes"}, "method": {"name": "Boltzmann equation at a constant relaxation time, on r²SCAN's bands with spin–orbit coupling and without rVV10", "program": "The DFT code and BoltzTraP2 26.3.1"}, "notes": ["BoltzTraP2 interpolated the bands from 118 k-points that symmetry leaves distinct, and misses further points near the edges by about 1 meV.", "Each mass is that of one parabolic band with as many holes and the same conductivity or Seebeck coefficient.", "The values without an axis are for grains of all orientations side by side.", "While one sign of carrier conducts, the coefficient depends on how the relaxation time changes with energy, and not on its length. The second set of values has scattering in proportion to the density of states, which in doped crystals missed measurements by more, nearly always falling short, and sometimes had the wrong sign.", "Doping only moves the Fermi level in the static crystal's bands, which is crude at 10²¹ per cm³. Phonon drag and polarons are left out, and whether the crystal can be so doped or so heated isn't calculated.", "The remaining notes are on the crystal's structure and ground state.", "The gap in r²SCAN+rVV10 is typically 20 to 30% too narrow, by our tests."], "caution": "Some of these results are doubtful; see the notes after them.", "structure": {"cell": {"a": 6.874, "c": 4.16}, "sites": [["Ba", "2a", 0, 0, 0], ["S", "2c", 0, 0.5, 0.2069], ["S", "4e", 0.1797, 0.6797, 0.4775]], "relaxed_in": "r²SCAN+rVV10", "starting_structure": "a calculated one from the Materials Project"}, "values": {"net_doping_per_cm3": [1e+18, 1e+19, 1e+20, 1e+21], "seebeck_coefficient_microvolt_per_K": {"300 K": [585, 389, 210, 87], "600 K": [713, 515, 322, 157], "900 K": [777, 578, 382, 196]}, "seebeck_coefficient_with_scattering_by_density_of_states_microvolt_per_K": {"300 K": [479, 286, 125, 22], "600 K": [607, 410, 221, 69], "900 K": [682, 484, 289, 117]}, "seebeck_coefficient_by_axis_microvolt_per_K": {"a": {"300 K": [594, 399, 222, 97], "600 K": [730, 532, 339, 170], "900 K": [792, 593, 396, 209]}, "c": {"300 K": [570, 374, 191, 59], "600 K": [675, 477, 283, 115], "900 K": [734, 535, 339, 154]}}, "conductivity_over_relaxation_time_1e18_per_ohm_m_s": {"300 K": [0.018, 0.17, 1.7, 14], "600 K": [0.015, 0.15, 1.4, 13], "900 K": [0.012, 0.12, 1.2, 11]}, "conductivity_over_relaxation_time_by_axis_1e18_per_ohm_m_s": {"a": {"300 K": [0.016, 0.16, 1.6, 15], "600 K": [0.015, 0.15, 1.5, 14], "900 K": [0.013, 0.13, 1.3, 12]}, "c": {"300 K": [0.02, 0.2, 1.9, 12], "600 K": [0.014, 0.14, 1.3, 9.5], "900 K": [0.0092, 0.092, 0.9, 7.1]}}, "undoped_seebeck_coefficient_microvolt_per_K": {"900 K": -462}, "undoped_seebeck_coefficient_with_scattering_by_density_of_states_microvolt_per_K": {"900 K": -793}, "undoped_seebeck_coefficient_by_axis_microvolt_per_K": {"a": {"900 K": -500}, "c": {"900 K": -313}}, "undoped_conductivity_over_relaxation_time_1e18_per_ohm_m_s": {"900 K": 0.00018}, "undoped_conductivity_over_relaxation_time_by_axis_1e18_per_ohm_m_s": {"a": {"900 K": 0.00021}, "c": {"900 K": 0.00011}}, "undoped_carriers_of_each_sign_per_cm3": {"900 K": 4300000000000000.0}, "fermi_level_below_the_valence_band_top_eV": {"300 K": [-0.1, -0.04, 0.03, 0.15], "600 K": [-0.28, -0.16, -0.04, 0.12], "900 K": [-0.49, -0.31, -0.13, 0.07]}, "conductivity_mass_in_electron_masses": {"300 K": [1.6, 1.6, 1.7, 2.0], "600 K": [1.9, 1.9, 2.0, 2.2], "900 K": [2.4, 2.4, 2.4, 2.6]}, "seebeck_mass_in_electron_masses": {"300 K": [2.0, 2.1, 2.3, 3.0], "600 K": [2.7, 2.7, 2.8, 3.2], "900 K": [3.0, 3.0, 3.0, 3.1]}, "highest_power_factor_over_relaxation_time_1e10_W_per_m_K2_s": {"300 K": 11, "600 K": 31, "900 K": 41}, "doping_at_that_power_factor_per_cm3": {"300 K": 1e+21, "600 K": 1e+21, "900 K": 1e+21}, "seebeck_coefficient_at_that_power_factor_microvolt_per_K": {"300 K": 87, "600 K": 157, "900 K": 196}, "with_a_coefficient_of_at_least_100_microvolt_per_K": {"highest_power_factor_over_relaxation_time_1e10_W_per_m_K2_s": {"300 K": 10}, "doping_at_that_power_factor_per_cm3": {"300 K": 7e+20}, "seebeck_coefficient_at_that_power_factor_microvolt_per_K": {"300 K": 100}}, "gap_of_these_bands_eV": 1.76}, "ground_state": {"method": "r²SCAN+rVV10", "program": "dft", "energy_above_hull_meV_per_atom": 0, "magnetic_order": "none"}, "notes_on_the_results": {"notes": ["The bands have a gap of 1.76 eV, against a gap of 1.78 eV without spin–orbit coupling.", "Within 0.3 eV of their top, the valence bands have maxima at Γ (one valley), at Γ (one valley, 0.04 eV lower) and at X (2 valleys, with one spin, 0.21 eV lower). Valleys with a barrier of under 15 meV between them count as one. Where the coupling parts the spins, a valley that is named for a point may lie beside it.", "The undoped values hang on the gap, and the coefficient above all on the assumption that electrons and holes have the same relaxation time. At 900 K they hold only for a perfect crystal, since a real one's defects can outnumber so few carriers. At 900 K the coefficient can be tens of μV/K off, since the sums count no state over 18 kT from the Fermi level. At 300 and 600 K the gap is too wide for the sums to give them.", "The highest power factor is sought among the dopings of 10¹⁷ to 10²¹ per cm³ that give the coefficient the carriers' own sign, and leave the Fermi level within 0.5 eV of the gap. At 300, 600 and 900 K it is still rising at one of those limits. At 300 K its coefficient is under 100 μV/K in size, so the carriers' own conduction of heat would leave a poor thermoelectric.", "The remaining notes are on the crystal's structure and ground state.", "Learned potentials relaxed some other structures of this formula and put them higher, and DFT didn't calculate them, so one may still be lower."], "on_the_method": {"known_error": "In our only tests with gaps over 1 eV in r²SCAN, on three oxides and TiCoSb, whose gaps reach 2.2 eV, it fell short of all 14 measured coefficients, typically by a third."}}, "run_times": {"this_property": ["r²SCAN single point, 2 runs (8 atoms): 5 s (48 k-points) and 9 s (192 k-points) on 4 vCPUs (AMD EPYC).", "r²SCAN single point with band energies, 3 runs (8 atoms, 48 k-points): from 6 s (bands at 5 k-points) to 11 s (bands at 54 k-points) on 4 vCPUs (AMD EPYC), summing to 24 s.", "r²SCAN+SOC single point with band energies, 3 runs (8 atoms, 48 k-points): from 10 s (bands at 24 k-points) to 22 s (bands at 89 k-points) on 16 vCPUs (AMD EPYC), summing to 43 s.", "BoltzTraP2, band interpolation and Boltzmann transport (8 atoms, 14 bands, 118 irreducible k-points): 5 s on 4 vCPUs (AMD EPYC).", "BoltzTraP2, band interpolation and search for valleys (8 atoms, 14 bands, 118 irreducible k-points): 2 s on 4 vCPUs (AMD EPYC).", "Together these used 14 vCPU-minutes."]}}